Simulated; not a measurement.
{"formula": "Sr2CuUS5", "space_group": "Cmc2_1", "property": "effective masses", "method": {"name": "r²SCAN without spin–orbit coupling or phonons, as the bare bands' conductivity masses, averaged over each edge's carriers at 300 K", "program": "The DFT code and BoltzTraP2 26.3.1"}, "notes": ["A carrier's mass is the harmonic mean over directions.", "The distance to the next band is the least at one k-point, among the states within 0.1 eV of the edge.", "The moments are held in their order, which a real crystal may have lost at 300 K. Another order, even of nearly the same energy, can halve or double a heavy mass.", "Values are capped at 50 mₑ. A heavier mass is only rough, and the interpolation's noise can make it far too light.", "In reality an actinide's 5f bands are much changed by spin–orbit coupling and by correlation, which are left out, so the figures for any edge that is made of them are only a rough guide.", "The remaining notes are on the crystal's structure and ground state.", "A partly filled 5f shell has several states in r²SCAN, and a calculation can end in one that is up to 0.1 eV per atom above the lowest, with another gap and another ranking of the magnetic orders.", "The ground state's moments on uranium are the spins alone, without the orbital moments that spin–orbit coupling brings. The real moments on uranium, and their order, may be quite different, or they may vanish.", "r²SCAN puts the filled 5f levels of uranium too high and the empty ones too low, so the real gap may be much wider than r²SCAN's.", "The ground state's band edges weren't searched for again with spin–orbit coupling, so its gap with that may be too wide. The ground state's two gaps alone don't show whether spin–orbit coupling has inverted the bands.", "r²SCAN can choose the wrong magnetic order, or give one to a crystal that really has none."], "caution": "Some of these results are doubtful; see the notes after them.", "values": {"electron_mass_mₑ": 9.8, "electron_masses_by_direction_mₑ": {"along a": 5.0, "along c": 9.8, "along b": "over 50"}, "electron_density_of_states_mass_mₑ": 8.0, "effective_density_of_conduction_states_at_300_K_per_cm3": 5.7e+20, "distance_to_the_next_conduction_band_of_its_spin_eV": 0.0, "hole_mass_mₑ": 1.5, "hole_masses_by_direction_mₑ": {"along a": 1.0, "along c": 1.1, "along b": "over 50"}, "hole_density_of_states_mass_mₑ": 2.2, "effective_density_of_valence_states_at_300_K_per_cm3": 8.4e+19, "distance_to_the_next_valence_band_of_its_spin_eV": 0.12}, "structure": {"cell": {"a": 4.028, "b": 17.028, "c": 12.413}, "sites": [["Sr", "4a", 0, 0.1062, 0], ["Sr", "4a", 0, 0.1138, 0.3548], ["Cu", "4a", 0, 0.4332, 0.2596], ["U", "4a", 0, 0.1997, 0.6658], ["S", "4a", 0, 0.0511, 0.6651], ["S", "4a", 0, 0.2938, 0.0216], ["S", "4a", 0, 0.3013, 0.31], ["S", "4a", 0, 0.352, 0.6749], ["S", "4a", 0, 0.5006, 0.417]], "relaxed_in": "r²SCAN", "starting_structure": "a calculated one from the Alexandria database"}, "ground_state": {"method": "r²SCAN", "program": "dft", "energy_above_hull_meV_per_atom": 0, "magnetic_order": "antiferromagnetic"}, "notes_on_the_results": {"notes": ["Spin–orbit coupling, which is left out, takes much of r²SCAN's gap, so the real masses may be far from these, and even several times lighter.", "Electrons: 4.97 mₑ along a, 9.83 along c and 310 along b, with a harmonic mean of 9.79. Their density-of-states mass, with all bands and valleys, is 8.04 mₑ. At the edge's own wavevector, the next band of its spin lies 0.09 eV higher. Among the states within 0.1 eV of the edge, that vertical distance falls to zero.", "Holes: 1.03 mₑ along a, 1.05 along c and 60 along b, with a harmonic mean of 1.55. Their density-of-states mass, with all bands and valleys, is 2.24 mₑ. At the edge's own wavevector, the next band of its spin lies 0.20 eV lower. Among the states within 0.1 eV of the edge, that vertical distance falls to about 0.12 eV.", "The gap of these bands, 0.18 eV, is well under HSE06's, 1.03, so their edges may be other states than the real ones, or have other shapes.", "The magnetic cell is twice as large as the crystal's primitive cell. That folds the bands, so the next band can be the same one, brought from another wavevector."], "on_the_method": {"known_error": "We have no test on magnets or on bands as narrow as its electrons', whose masses depend strongly on the functional, and whose real carriers often hop as small polarons."}}, "run_times": {"this_property": ["r²SCAN single point with band energies, 8 runs (36 atoms, 96 k-points, spin-polarised): from 4.9 min (bands at 185 k-points) to 21 min (bands at 160 k-points) on 16 vCPUs, summing to 1.9 h.", "BoltzTraP2, band interpolation and Boltzmann transport (36 atoms, 16 bands, 590 irreducible k-points): 17 s on 4 vCPUs (Intel Xeon).", "Together these used 30 vCPU-hours."]}}